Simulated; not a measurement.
{"material": "Al0.83Sc0.17N with In on 16.7% of the cation sites, stress-free", "wanted": "its permittivity, stiffness and piezoelectric constants", "series": ["Wurtzites with 8 In on cation sites, in a cell of 48 formula units, stress-free: the host changes", "Al0.83Sc0.17N with 8 X on cation sites, in a cell of 48 formula units, stress-free: the element X changes", "Al0.83Sc0.17N with n In on cation sites, in a cell of 48 formula units, stress-free: the number n changes"], "method": "Plane-wave PAW DFT in our DFT code, at 0 K, in a neutral periodic cell of 48 formula units, Al32Sc8In8N48, with a smooth cutoff centred at 570 eV (510 in HSE06). Structures were searched with the learned potential PET-MAD, and relaxed on the forces of r²SCAN+rVV10. The cations are in one fixed quasi-random arrangement. The cell's a and c are relaxed, and it keeps its hexagonal shape. Values in r²SCAN, PBEsol, LDA and HSE06 are each relaxed again in that functional, on its own lattice. Gaps are between the last filled and the first empty level on four k-points that include Γ, after a search for lower electronic states. Optical permittivities and Born charges are by perturbation theory, on k-points that our DFT code refines. The ions' harmonic response, the stiffness and the Berry phases are by finite differences on the k-point (¼, ¼, ¼), and in HSE06 on those four points.", "definitions": "Permittivities are relative and at fixed strain, stiffnesses are at fixed field, and piezoelectric constants are the proper ones. All are those of one domain, with no part from moving walls, hopping defects or a change of phase. Axis 3 is c, from a cation to the anion that it bonds along c, and the tensors are averaged about it. d33f = e33/C33 and e31f = e31 − e33·C13/C33 are a clamped film's, kt² = e33²/(e33² + ε₀·ε33·C33), and the sound speed is the longitudinal one at open circuit. The effective polar frequency is that at which one vibration with all the Born charges' strength would give the ions' part of the permittivity. The shifts are means along axis 3, for a field or a strain along it, and linearity is tested only there. Coordinations are Hoppe's effective ones.", "known_errors": ["Mean errors of r²SCAN+rVV10 against measurements at room temperature, with marks that were set beforehand: undoped wurtzites' stiffness, 5% on 15 values (mark 10%); undoped wurtzites' piezoelectric constants, 17% on 6 values (mark 20%); undoped wurtzites' static permittivity, 8% on 5 values (mark 15%); AlScN's stiffness, 5% on 14 values (mark 10%) and 8% on 6 changes with doping (mark 50%); AlScN's piezoelectric constants e, 10% on 11 values (mark 20%) and 22% on 2 changes with doping (mark 50%); AlScN's piezoelectric constants d, 13% on 7 values (mark 30%); d33 in wurtzite alloys other than AlScN, 57% on 4 values (mark 30%), which misses; their gain in d33, 37% on 6 changes with doping (mark 50%); AlN alloys' coupling, 36% on 7 values (mark 30%) and 65% on 2 changes with doping (mark 50%), which misses; AlN alloys' sound speed, 6% on 5 values (mark 7%) and 20% on 3 changes with doping (mark 50%); AlN alloys' static permittivity, 19% on 8 values (mark 20%); wurtzites' optical permittivity, 12% on 11 values (mark 10%) and 37% on 5 changes with doping (mark 50%), which misses.", "For AlN and its alloys alone, the sizes were off by these amounts: static permittivity −35 to +15% (9 values); constants e −13 to +24% (14 values); constants d −22 to +28% (9 values); coupling −4 to +94% (7 values); stiffness −16 to +14% (19 values); optical permittivity −6 to −3% (3 values).", "Most alloys' measured values are films' or resonators', and laboratories differ by up to about half, so that error may not all be the method's. Strained films, GaN's piezoelectric constants and hosts other than AlN, GaN and ZnO weren't checked against measurements.", "Against denser k-meshes, in three alloys, the semilocal permittivities, stiffnesses and e33 moved by 0.2% at most, and the shears' e by under 2%.", "In 8 polar cells VASP, along our DFT code's patterns of shifts, differed on average by 12.6% in the ions' part of ε33, 1.2% in e33 and 0.3% in C33.", "In 12 nitride alloys, the standard deviation between two or three quasi-random arrangements was 0 to 8% in e33, 1 to 12% in d33f and 0 to 5% in ε33."], "phases": {"wurtzite": {"static_permittivity_33": {"r²SCAN+rVV10": 11.26, "r²SCAN": 11.31, "PBEsol": 11.99, "LDA": 11.68, "HSE06": 11.09}, "static_permittivity_11": {"r²SCAN+rVV10": 9.25, "r²SCAN": 9.29, "PBEsol": 9.82, "LDA": 9.58, "HSE06": 9.07}, "optical_permittivity_33": {"r²SCAN+rVV10": 5.19, "r²SCAN": 5.17, "PBEsol": 5.68, "LDA": 5.58, "HSE06": 4.96}, "optical_permittivity_11": {"r²SCAN+rVV10": 4.98, "r²SCAN": 4.96, "PBEsol": 5.42, "LDA": 5.33, "HSE06": 4.77}, "e33_C_per_m2": {"r²SCAN+rVV10": 1.71, "r²SCAN": 1.65, "PBEsol": 1.74, "LDA": 1.82, "HSE06": 1.7}, "e31_C_per_m2": {"r²SCAN+rVV10": -0.65, "r²SCAN": -0.62, "PBEsol": -0.66, "LDA": -0.69, "HSE06": -0.63}, "e15_C_per_m2": {"r²SCAN+rVV10": -0.34, "r²SCAN": -0.32, "PBEsol": -0.35, "LDA": -0.37, "HSE06": -0.33}, "d33_pm_per_V": {"r²SCAN+rVV10": 9.4, "r²SCAN": 8.9, "PBEsol": 10.6, "LDA": 10.8, "HSE06": 9.3}, "d31_pm_per_V": {"r²SCAN+rVV10": -3.9, "r²SCAN": -3.7, "PBEsol": -4.4, "LDA": -4.5, "HSE06": -3.8}, "d15_pm_per_V": {"r²SCAN+rVV10": -3.7, "r²SCAN": -3.5, "PBEsol": -4.2, "LDA": -4.2, "HSE06": -3.5}, "d33f_pm_per_V": {"r²SCAN+rVV10": 6.07, "r²SCAN": 5.84, "PBEsol": 6.65, "LDA": 6.67, "HSE06": 6.04}, "e31f_C_per_m2": {"r²SCAN+rVV10": -1.37, "r²SCAN": -1.3, "PBEsol": -1.43, "LDA": -1.52, "HSE06": -1.35}, "thickness_coupling_kt2_percent": {"r²SCAN+rVV10": 9.4, "r²SCAN": 8.8, "PBEsol": 9.8, "LDA": 10.5, "HSE06": 9.5}, "C33_GPa": {"r²SCAN+rVV10": 282, "r²SCAN": 282, "PBEsol": 262, "LDA": 273, "HSE06": 282}, "C11_GPa": {"r²SCAN+rVV10": 315, "r²SCAN": 314, "PBEsol": 296, "LDA": 311, "HSE06": 318}, "C12_GPa": {"r²SCAN+rVV10": 139, "r²SCAN": 135, "PBEsol": 134, "LDA": 142, "HSE06": 137}, "C13_GPa": {"r²SCAN+rVV10": 120, "r²SCAN": 117, "PBEsol": 117, "LDA": 125, "HSE06": 119}, "C44_GPa": {"r²SCAN+rVV10": 92, "r²SCAN": 92, "PBEsol": 84, "LDA": 88, "HSE06": 94}, "sound_speed_along_c_km_per_s": {"r²SCAN+rVV10": 8.66, "r²SCAN": 8.65, "PBEsol": 8.38, "LDA": 8.49, "HSE06": 8.66}, "gap_eV": {"r²SCAN+rVV10": 3.21, "r²SCAN": 3.22, "PBEsol": 2.7, "LDA": 2.88, "HSE06": 3.99}, "lattice_constants_A": {"r²SCAN+rVV10": [3.244, 5.144], "r²SCAN": [3.248, 5.154], "PBEsol": [3.248, 5.147], "LDA": [3.222, 5.104], "HSE06": [3.245, 5.141]}, "what_explains_them_in_r²SCAN+rVV10": {"c_over_a": 1.586, "mean_u": 0.3846, "least_and_most_buckling_of_a_column_A": [0.4, 0.71], "volume_per_cation_site_A3": 23.43, "density_g_per_cm3": 4.154, "by_element": {"Al": {"coordination": 4.0, "bond_A": 1.907, "bader_charge_e": 2.49, "born_charge_11_33_e": [2.61, 2.7], "shift_against_N_pm_per_MV_per_cm": 0.23, "shift_against_N_pm_per_percent_of_strain": 0.84}, "In": {"coordination": 4.0, "bond_A": 2.125, "bader_charge_e": 1.53, "born_charge_11_33_e": [2.67, 2.87], "shift_against_N_pm_per_MV_per_cm": 0.31, "shift_against_N_pm_per_percent_of_strain": 1.4}, "Sc": {"coordination": 4.0, "bond_A": 2.078, "bader_charge_e": 1.89, "born_charge_11_33_e": [3.01, 3.28], "shift_against_N_pm_per_MV_per_cm": 0.4, "shift_against_N_pm_per_percent_of_strain": 2.19}, "N": {"coordination": 3.7, "bond_A": 1.947, "bader_charge_e": -2.23, "born_charge_11_33_e": [-2.68, -2.83]}}, "largest_shear_stress_that_the_held_shape_leaves_GPa": 0.5, "effective_polar_frequency_11_33_per_cm": [599, 528], "ions'_part_of_the_permittivity_33": {"linear": 6.07, "between fields of ±1 MV/cm": 6.07}, "with_the_ions_clamped": {"e33_C_per_m2": -0.58, "C33_GPa": 396}, "ions'_part_of_e33_C_per_m2": {"linear": 2.29, "between strains of ±0.5%": 2.29}}}}, "changes": {"from": "AlN with Sc on 16.7% of the cation sites, stress-free", "the wurtzite phase's static permittivity along c": {"r²SCAN+rVV10": 0.34, "r²SCAN": 0.37, "PBEsol": 0.33, "LDA": 0.27, "HSE06": 0.23, "methods_agree_on_the_sign": "yes"}, "the wurtzite phase's e33, in C/m²": {"r²SCAN+rVV10": -0.28, "r²SCAN": -0.27, "PBEsol": -0.34, "LDA": -0.36, "HSE06": -0.31, "methods_agree_on_the_sign": "yes"}, "the wurtzite phase's d33 with its plane clamped, in pm/V": {"r²SCAN+rVV10": -0.91, "r²SCAN": -0.87, "PBEsol": -1.34, "LDA": -1.43, "HSE06": -1.07, "methods_agree_on_the_sign": "yes"}, "the wurtzite phase's thickness coupling kt², in %": {"r²SCAN+rVV10": -3.2, "r²SCAN": -3.0, "PBEsol": -4.0, "LDA": -4.4, "HSE06": -3.4, "methods_agree_on_the_sign": "yes"}, "the wurtzite phase's C33, in GPa": {"r²SCAN+rVV10": -3, "r²SCAN": -5, "PBEsol": 2, "LDA": 4, "HSE06": -1, "methods_agree_on_the_sign": "no"}}, "r²SCAN+rVV10_structure_of_the_wurtzite_phase": {"cell_A": [[9.731, 0.0, 0.0], [0.0, 11.237, 0.0], [0.0, 0.0, 10.287]], "fractional_positions": {"Al": "0.0061 0.0005 0.0017; 0.1665 0.2452 0.0049; 0.9984 0.1608 0.2465; 0.1662 0.4083 0.2462; 0.9979 0.0000 0.4983; 0.9997 0.1570 0.7541; 0.0083 0.5000 0.0046; 0.1654 0.7562 0.9978; 0.1635 0.9252 0.2479; 0.0004 0.5012 0.5024; 0.1633 0.7570 0.5048; 0.0033 0.6744 0.7553; 0.1630 0.9214 0.7522; 0.3274 0.9992 0.0017; 0.4968 0.2486 0.0029; 0.3366 0.1668 0.2430; 0.4994 0.4041 0.2556; 0.5056 0.2465 0.4966; 0.3350 0.1572 0.7574; 0.3306 0.4947 0.0150; 0.4931 0.7567 0.0051; 0.4995 0.9243 0.2455; 0.4952 0.7534 0.4978; 0.4934 0.9214 0.7565; 0.8385 0.2451 0.0019; 0.6667 0.1658 0.2473; 0.8336 0.2470 0.4992; 0.6671 0.1638 0.7528; 0.8413 0.7571 0.0002; 0.8361 0.9269 0.2443; 0.6656 0.4945 0.4969; 0.8428 0.9209 0.7585", "In": "0.1659 0.2441 0.4965; 0.1676 0.4131 0.7573; 0.0045 0.6714 0.2479; 0.6681 0.0043 0.5054; 0.8388 0.4096 0.7469; 0.6640 0.4965 0.0023; 0.8329 0.7496 0.5019; 0.6639 0.6745 0.7525", "Sc": "0.3327 0.9975 0.4951; 0.4960 0.4055 0.7438; 0.3298 0.6735 0.2394; 0.3320 0.5036 0.4817; 0.3305 0.6731 0.7503; 0.6664 0.0015 0.9894; 0.8376 0.4079 0.2509; 0.6632 0.6728 0.2439", "N": "0.0025 0.0031 0.1862; 0.1653 0.2433 0.1928; 0.9839 0.1576 0.4318; 0.1501 0.4206 0.4298; 0.0003 0.9999 0.6882; 0.1674 0.2297 0.7049; 0.0018 0.1637 0.9415; 0.1691 0.4125 0.9640; 0.0129 0.4928 0.1846; 0.1688 0.7731 0.1774; 0.0163 0.6599 0.4521; 0.1519 0.9151 0.4347; 0.0038 0.5186 0.6855; 0.1553 0.7627 0.6919; 0.0033 0.6655 0.9445; 0.1659 0.9194 0.9388; 0.3314 0.0039 0.1911; 0.5021 0.2451 0.1876; 0.3518 0.1693 0.4256; 0.5105 0.4059 0.4418; 0.3300 0.9984 0.7009; 0.4995 0.2264 0.6833; 0.3334 0.1640 0.9458; 0.4793 0.4083 0.9470; 0.3351 0.4843 0.2035; 0.4966 0.7683 0.1848; 0.3276 0.6857 0.4455; 0.5012 0.9071 0.4282; 0.3369 0.5043 0.6805; 0.4938 0.7710 0.6809; 0.3316 0.6623 0.9625; 0.4823 0.9131 0.9401; 0.6655 0.0040 0.1954; 0.8342 0.2328 0.1851; 0.6698 0.1818 0.4325; 0.8368 0.4154 0.4575; 0.6685 0.9969 0.7216; 0.8357 0.2275 0.6848; 0.6667 0.1842 0.9366; 0.8535 0.4086 0.9566; 0.6555 0.4913 0.2088; 0.8329 0.7691 0.1830; 0.6475 0.6576 0.4481; 0.8456 0.9240 0.4280; 0.6619 0.4983 0.6817; 0.8485 0.7623 0.7080; 0.6658 0.6855 0.9622; 0.8512 0.9166 0.9415"}}, "run_times": ["one phase's search with PET-MAD, and its r²SCAN+rVV10 relaxations in our DFT code, 2 runs (96 atoms): 93 to 138 s each on 8 vCPUs (AMD EPYC).", "r²SCAN+rVV10 relaxations and responses to fields and strains, for 1 phase, in our DFT code (96 atoms): 63 s on one H200.", "the phases relaxed again in r²SCAN, in our DFT code, with steps from PET-MAD (96 atoms): 37 s on 8 vCPUs (AMD EPYC).", "r²SCAN relaxations and responses to fields and strains, for 1 phase, in our DFT code (96 atoms): 40 s on one H200.", "the phases relaxed again in PBEsol, in our DFT code, with steps from PET-MAD (96 atoms): 35 s on 8 vCPUs (AMD EPYC).", "PBEsol relaxations and responses to fields and strains, for 1 phase, in our DFT code (96 atoms): 34 s on one H200.", "the phases relaxed again in LDA, in our DFT code, with steps from PET-MAD (96 atoms): 40 s on 8 vCPUs (AMD EPYC).", "LDA relaxations and responses to fields and strains, for 1 phase, in our DFT code (96 atoms): 30 s on one H200.", "HSE06 relaxations and responses to fields and strains, for 1 phase, in our DFT code (96 atoms): 157 s on one H200."]}